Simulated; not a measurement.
{"formula": "HgCd4Se5", "space_group": "R3m", "property": "large polarons", "method": {"name": "r²SCAN+rVV10, by Fröhlich's model and Feynman's solution of it, from the band masses, the Born charges and the vibrations at Γ, with the response to a field in r²SCAN", "program": "dft", "known_error": "In our tests on six simple semiconductors and halides, the electrons' coupling lay within 20% of the value that follows from measurements in five (listed by Devreese, arXiv:cond-mat/0004497) and was half of it in CuCl (whose measured phonon we took from memory), and holes, edges of d or f bands and compounds of Pb, Bi or Po weren't tested."}, "notes": ["Spin–orbit coupling is left out. Where an edge is made of the levels of Hg or Se, other than s levels, it can change that carrier's mass severalfold, and the other values change with the mass.", "Masses are in electron masses, at the polar phonons' energy from each band edge, and α is the Fröhlich coupling. The model leaves out short-range forces, which can trap a carrier whatever its α."], "caution": "Some of these results are doubtful; see the notes after them.", "values": {"electron_frohlich_coupling": null, "electron_polaron_binding_meV": null, "electron_polaron_mass_m_e": null, "hole_frohlich_coupling": null, "hole_polaron_binding_meV": null, "hole_polaron_mass_m_e": null, "mean_longitudinal_polar_phonon_meV": null}, "structure": {"cell": {"a": 4.322, "c": 52.879}, "sites": [["Hg", "3a", 0, 0, 0], ["Cd", "3a", 0, 0, 0.1997], ["Cd", "3a", 0, 0, 0.4], ["Cd", "3a", 0, 0, 0.5995], ["Cd", "3a", 0, 0, 0.7999], ["Se", "3a", 0, 0, 0.0503], ["Se", "3a", 0, 0, 0.2497], ["Se", "3a", 0, 0, 0.45], ["Se", "3a", 0, 0, 0.6494], ["Se", "3a", 0, 0, 0.8499]], "relaxed_in": "r²SCAN+rVV10", "starting_structure": "a calculated one from the Alexandria database"}, "ground_state": {"method": "r²SCAN+rVV10", "program": "dft", "energy_above_hull_meV_per_atom": 7, "magnetic_order": "none"}, "notes_on_the_results": {"notes": ["A polar vibration is so soft that the coupling depends on small errors in the forces. The lowest polar one lies at 18 cm⁻¹, and its kinetic energy is 55% Hg, 26% Se and 19% Cd. Adding (2.5 meV)² to the square of each vibration's energy changes the coupling by more than our limit of 8%.", "ε∞ is 7.75 and ε₀ is 12.4, and 1/ε∞ − 1/ε₀, as a mean over directions, is 0.0483. The longitudinal polar modes that screen most lie between 18 and 25 meV. Of all this, only ε∞ counts as a value.", "Electrons, at Γ: the conductivity mass is 0.056, and α uses ⟨√m⟩² = 0.056. Summed over the polar modes, α is 0.31, and with a mean phonon of 20 meV the length √(ħ/2mω) is 57.9 Å. The polaron is bound by 6.3 meV, and its mass is 0.059. None of these numbers for the electrons counts as a value, since they rest on that soft vibration.", "Holes, at Γ: the conductivity mass is 0.83, and α uses ⟨√m⟩² = 0.69, over 2 bands. Summed over the polar modes, α is 1.06, and with a mean phonon of 21 meV the length √(ħ/2mω) is 16.3 Å. The polaron is bound by 22.4 meV, and its mass is 1.1. With the band's anisotropy, the coupling is taken to add to the polaron's mass as α = 1.43 would in a round band. By direction and band, the masses run from about 0.054 to 22 or more, so one mass stands for them only roughly. None of these numbers for the holes counts as a value, since they rest on that soft vibration.", "The lowest vibration at Γ, at 18 cm⁻¹, is too near zero to tell whether the crystal would distort.", "With so narrow a calculated gap, ε∞ and a light band's mass can be far off, and the polarons' values with them.", "The remaining notes are on the crystal's structure and ground state.", "In r²SCAN+rVV10, a gap as narrow as this crystal's is often half the real one, or less."]}, "run_times": {"this_property": ["r²SCAN+rVV10 finite-difference Γ-point phonons with their ground state (10 atoms, 169 k-points): 2.4 min on 16 vCPUs (AMD EPYC).", "r²SCAN DFPT permittivity and Born charges with their ground state (10 atoms, 169 k-points, further k-points of its own for the field's response): 67 s on 16 vCPUs (AMD EPYC).", "r²SCAN+rVV10 single point with band energies (10 atoms, 100 k-points, bands at 56 k-points): 13 s on 16 vCPUs (AMD EPYC).", "Together these used 59 vCPU-minutes."]}}